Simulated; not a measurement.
{"formula": "Mg2RuSn", "space_group": "P6_3/mmc", "property": "optical response and colour of a metal", "method": {"name": "r²SCAN", "program": "dft", "known_error": "In our tests on 21 metals, its reflectance near 633 nm missed the measured one by 4 percentage points in the median, but by 19 to 28 in copper, TiN and AuAl₂, and in an earlier test by 38 in VN."}, "notes": ["The spectrum is that of independent particles, without local fields or spin–orbit coupling. The free electrons' damping isn't calculated, but taken as 0.1 eV. The transitions between bands are smeared by 0.1 eV, and their lifetimes, which would smooth peaks and dips, are left out.", "A reflectance is a flat surface's at normal incidence, and the colour is that of its mirror reflection in daylight. They and ε are means over polarisations. The film is free-standing and has that mean ε, and the sunlight is AM1.5G. The sphere is far smaller than the wavelength, and a value for a range is a mean over photon energy.", "The lowest plasmon is taken as the first energy at which ε₁ rises through zero with an ε₂ under 2, or under 5 if that zero is sharp. The strongest peak of energy loss can lie far higher. Over 8 eV ε₁ often grazes zero, so the plasmon can be many eV wide, and another zero could have counted. Its energy hasn't been tested against measurement."], "structure": {"cell": {"a": 4.543, "c": 8.645}, "sites": [["Mg", "4f", "1/3", "2/3", 0.5761], ["Ru", "2c", "1/3", "2/3", 0.25], ["Sn", "2b", 0, 0, 0.25]], "relaxed_in": "r²SCAN", "starting_structure": "a calculated one from the Alexandria database"}, "values": {"unscreened_plasma_energy_of_free_electrons_eV": 4.59, "least_unscreened_plasma_energy_over_polarisations_eV": 3.42, "polarisation_of_plasmon_and_onset": "across c", "lowest_plasmon_eV": 14.06, "interband_onset_eV": null, "reflectance_percent": {"450 nm": 35, "550 nm": 46, "633 nm": 50, "650 nm": 51}, "permittivity_at_633_nm": {"ε1": -2.4, "ε2": 10}, "interband_ε2": {"0.5 eV": 53, "0.75 eV": 28, "1 eV": 18, "1.25 eV": 26, "1.5 eV": 12, "2 eV": 9.8, "3 eV": 7.9, "5 eV": 9.3}, "plasmonic_quality_−ε1/ε2_at_633_nm": 0.24, "colour_CIELAB": {"L*": 73, "a*": 1, "b*": 12, "C*": 12}, "sunlight_absorbed_by_an_opaque_piece_percent": 44, "daylight_through_a_10_nm_film_percent": 45, "width_of_hyperbolic_range_eV": 0.0, "absorption_of_a_small_sphere_in_water_um2_per_um3": {"400 to 700 nm": 23, "700 to 1350 nm": 7.7}, "mean_interband_ε2_from_800_to_2500_nm": 24}, "ground_state": {"method": "r²SCAN", "program": "dft", "energy_above_hull_meV_per_atom": 32, "magnetic_order": "none"}, "notes_on_the_results": {"notes": ["The free electrons' plasma energy is 4.59 eV (5.1 across c and 3.4 along c). The plasmon is given for light polarised across c, where the crystal conducts best. That polarisation's ε₁ first rises through zero at 2.68 eV, but with an ε₂ of 7.0 that is too damped to count as a plasmon. The lowest zero that is sharp, or has little loss, is the plasmon at 14.06 eV.", "Up to 8 eV, the mean ε₂ of the transitions between bands has local peaks of 11 at 3.8 eV and 11 at 5.7 eV. For light polarised across c, the ε₂ of the transitions between bands is already over 1 at 0.3 eV, the lowest energy that is looked at, so no onset is given. A clear window, in which it stays under 1 just above the plasmon, is looked for only where the plasmon lies under 5 eV.", "At 633 nm, by axis, ε is −5.8 + 11i across c and 4.5 + 8.9i along c. Depending on the polarisation, it reflects 57% across c and 34% along c, a contrast of 23 points.", "Between 0.5 and 5 eV, a small sphere of it in water absorbs with its most prominent peak at 2.40 eV, where its cross-section for each volume is 28 μm² per μm³ and ε is −2.7 + 7.4i for the polarisation that absorbs most. By 5 eV that cross-section has risen further, to 43. The sphere's plasmon needs ε₁ near −3.5 and a small ε₂.", "From 1.13 eV to 2.68 eV, ε₁ is negative for one polarisation and positive for another, and that is the widest of several such stretches. But to count as hyperbolic it has to be larger in size than ε₂ in both, and no such range is 0.05 eV wide. Within that stretch it comes nearest at 1.88 eV, where ε is −7.0 + 11i across c and 4.7 + 8.6i along c."]}, "run_times": {"this_property": ["r²SCAN single point with independent-particle optics (8 atoms, 500 k-points, 108 bands, k·p interpolation between the k-points): 54 s on 4 vCPUs (AMD EPYC)."]}}